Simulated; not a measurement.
{"formula": "NbWMoCr", "space_group": "F-43m", "property": "orbital make-up of the electronic states", "method": {"name": "r²SCAN, with Löwdin's projections of the states", "program": "our DFT code", "known_error": "In our tests on 61 crystals, our DFT code and VASP agreed within 0.05 eV on a centre and 1 point on a share nine times in ten, but another choice of orbitals often changes a share by 10 to 60% of itself, and typically moves a centre by 0.1 eV, or by 0.3 for an early metal's d and 0.7 for a metal's p."}, "notes": ["Our DFT code projects the states on free atoms' orbitals, made orthogonal by Löwdin's method, and our own script averages over energy, so counts and shares are approximate.", "A shell's centre is the mean energy of the middle 80% of its filled states, over all its element's atoms, and its marks are the means around their 10% and 90% points. Its count includes its share of the bonds, so a formally empty shell has one too.", "Energies are from the Fermi level, and states are counted down to −17 eV. A shell may have gaps between its marks, so its centre is a mean and needn't be a level. Weight in a distant band can pull a mark far out, and the centre too.", "Densities of states are of both spins, and are converged to about 5%, except beside narrow peaks and in dips. Those at the Fermi level are averaged over about 0.1 eV, so beside a steep edge they take in its tail.", "The rest of the states lies in shells that aren't named, such as most elements' outer s, or in no orbital, as between the atoms. Most metals' empty p shells aren't projected on, so their neighbours' counts and shares take in part of that weight.", "These states are calculated without spin–orbit coupling, which would split W 5d.", "The remaining notes are on the crystal's structure and ground state.", "r²SCAN puts the magnetic metals Cr, Fe and Co too low in energy beside many of their compounds, so one that has been made can seem unstable, most of all where that element is among its competing phases."], "caution": "The crystal's structure or ground state is in some doubt; see the notes after the results.", "values": {"filled_shells": {"Nb 4d": {"electrons_per_atom": 4.2, "centre_eV": -2.45, "lower_mark_eV": -4.6, "upper_mark_eV": -0.8}, "W 5d": {"electrons_per_atom": 4.8, "centre_eV": -2.6, "lower_mark_eV": -4.2, "upper_mark_eV": -1.0}, "Mo 4d": {"electrons_per_atom": 5.3, "centre_eV": -2.57, "lower_mark_eV": -4.4, "upper_mark_eV": -0.8}, "Cr 3d": {"electrons_per_atom": 5.1, "centre_eV": -1.67, "lower_mark_eV": -3.7, "upper_mark_eV": -0.5}}, "states_at_the_fermi_level_per_eV_per_atom": 0.58, "mean_states_per_eV_per_atom_in_ranges_from_the_fermi_level": {"−1.5 to 0 eV": 1.19, "−0.3 to 0 eV": 0.57, "0 to 0.3 eV": 0.56, "0 to 1.5 eV": 0.63}, "shares_at_the_fermi_level_percent": {"Cr 3d": 40, "Mo 4d": 21, "W 5d": 13, "Nb 4d": 10, "the rest": 16}, "states_at_the_fermi_level_per_eV_per_atom_of_its_element": {"Nb 4d": 0.24, "W 5d": 0.31, "Mo 4d": 0.48, "Cr 3d": 0.92}}, "structure": {"cell": {"a": 6.241}, "sites": [["Nb", "4a", 0, 0, 0], ["W", "4b", 0.5, 0.5, 0.5], ["Mo", "4c", 0.25, 0.25, 0.25], ["Cr", "4d", 0.75, 0.75, 0.75]], "relaxed_in": "r²SCAN", "starting_structure": "a calculated one from the Alexandria database"}, "ground_state": {"method": "r²SCAN", "program": "our DFT code", "energy_above_hull_meV_per_atom": 130, "magnetic_order": "ferromagnetic", "kind_of_order_is_decided_in_this_method": false}, "notes_on_the_results": {"notes": ["Within 1.5 eV of the Fermi level the density of states, per eV and atom and averaged over about 0.1 eV, is highest (1.86) at −1.20 eV. It stays above half of that from −1.88 to −0.58 eV, which reaches beyond those 1.5 eV. Within 1.5 eV of the Fermi level it is lowest (0.32) at +0.50 eV.", "The remaining notes are on the crystal's structure and ground state.", "The magnetic order is undecided, since the lowest states are too close to rank with confidence. DFT often gives a metal weak moments that the real one lacks, so this one's may not be real."]}, "run_times": {"this_property": ["Our DFT code, r²SCAN single point with density of states, 2 runs (4 atoms, 18×18×18 k-mesh for the density of states, spin-polarised): 61 s (10×10×10 k-mesh) and 1.7 min (15×15×15 k-mesh) on 4 vCPUs (AMD EPYC)."]}}